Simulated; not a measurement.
{"property": "core-level binding energies and their shifts (XPS)", "surface": "Si(111), with one OH on each top Si atom", "species": "What this step leaves on the surface.", "step": "First ligand exchange, on Si(111), with one OH on each top Si atom: MoO₂Cl₂ binds at O–H and loses Cl as HCl", "equation": "O–H* + MoO₂Cl₂ → O–MoO₂Cl* + HCl", "notation": "A star marks what is bound to the surface.", "molecules": ["MoO₂Cl₂, dichlorodioxomolybdenum", "HCl, hydrogen chloride"], "structure_from": "r²SCAN+rVV10 in our DFT code relaxed it, after a search with a learned potential. In that functional the step's energy is -0.39 eV, where a negative one is downhill. That doesn't show that the step occurs, and the product may have lower forms.", "series": ["Core levels after a step on several surfaces: MoO₂Cl₂ binds at X–H and loses Cl as HCl, changing the surface"], "slab": "The slab was cut from the bulk crystal, with 3 bilayers and an H-capped back. The lowest bilayer and its H are held. The best arrangements from annealing with the learned potential PET-MAD-S were at most 0.01 eV lower in DFT. Here its cell has 54 Si, 11 O, 17 H, Mo and Cl in all, on 1.15 nm², which makes 0.87 of the added species per nm². The full, ordered layer is an idealised ending.", "definition": "A binding energy is the energy that takes one electron out of that atom's core shell, with the other electrons relaxed and the nuclei held, as in the main line of an X-ray photoelectron spectrum (XPS). It counts from the clean face's vacuum level, with the substrate's own lines held where they are on the clean face, as spectra are aligned in practice. A measured spectrum counts from the sample's Fermi level, and so lies several eV lower, so it's the distances between the lines here, the substrate's included, that compare with one. A shift is this line less the other, so that a positive one is a higher binding energy. Its initial-state part is the change in the depth of the shell's Kohn–Sham level without a hole, and its final-state part is the rest, which is negative where the hole is better screened. Satellites, multiplets and vibrations are left out.", "method": "Plane-wave PAW DFT in VASP 6.6.1, in r²SCAN, HSE06 and PBEsol, all on that one structure, with a cutoff of 450 eV, real-space projectors, Gaussian smearing of 0.05 eV, a shifted 2×2 mesh, and the Coulomb kernel cut off across the vacuum. The PAW files are Si_GW, O, H, Mo_sv and Cl_GW. Each energy is the difference of two self-consistent total energies, with and without the hole (ΔSCF). The hole is spherical and has no spin, and the rest of the core is frozen. The runs have no spin. The electron leaves the slab. Our own classical correction turns the thin slab, with a hole in every cell, into a thick solid with one hole. It treats the hole as a charge in a layered dielectric (after Komsa and Pasquarello, Phys. Rev. Lett. 110, 095505, 2013), whose permittivity is the slab's own answer to a field in r²SCAN. With a hole the bands' fillings are held, with few or no empty bands, so VASP's warnings of too few bands and of their order are expected. The energy is minimised until a step gains under 3 meV, or for at most 16 steps (twice, if those still gain over 30), in PBEsol from the ground state's orbitals, and then in each other functional from the last one's. That aims at the state which grows out of the ground state, though where the hole pulls an empty level down, electrons can drift into it. HSE06 took one point of that mesh, plus r²SCAN's change from there to the whole mesh. Charges are Bader's, from critic2, and count the hole's own. They're only a rough guide to a shift, since a hole makes its atom's basin swell, and the border between two atoms of one element moves easily. So a species' gain of Bader electrons overstates what the hole draws from the slab, most of all where its atom is bonded to the surface. A bond here is a distance within about 0.4 Å of the sum of two covalent radii.", "scale": "", "known_errors": "Our lab check was on bare and ended faces of Si, Ge, diamond and SiC, small organic molecules on Si and Ge, and bare III–V faces. r²SCAN missed 31 measured shifts between two lines of one element in one sample by 0.12 eV on average, or 25% of their mean size (HSE06 by 0.12 eV and PBEsol by 0.14 eV), and by 0.6 at most, and had the right sign in 24 of the 25 of 0.2 eV or more. It missed 6 distances between lines of unlike elements by 0.17 eV on average, or 0.06% (HSE06 by 0.16 eV and PBEsol by 0.24 eV), and by 0.3 at most. In a change of those from one species or surface to another it missed by 0.23 eV, or 25% of the changes' mean size. That met our own marks. It had no case like this one, with such a species on this sort of substrate, so these values' errors may be larger. A transition metal's own line in a compound is less sure: r²SCAN missed 6 measured shifts of Ti, Cr, Fe and Co between gases by 0.45 eV on average, or 18% (HSE06 by 0.30 eV). The scale of Mo is set in a metallic crystal, and carries over to other materials less well. On such scales r²SCAN's binding energies of gases were off from measurements by -0.1 to +0.1 eV for Sn, -1.2 to -0.3 eV for Ti, -1.1 to -0.3 eV for Cr, +0.3 to +0.4 eV for Fe and +0.2 to +0.9 eV for Co (at most 0.3%), and no other element was tested. A distance between such a line and another element's has that error too, and shifts between like compounds should be surer. On the molecules by which we chose the PAW files, r²SCAN's shifts differed on average from those of all-electron PySCF, whose whole core relaxes, by 0.17 eV for Mo (3%; 4 molecules; 0.04 eV in the final-state part alone), 0.09 eV for Cl (3%; 7 molecules; 0.03 eV in the final-state part alone), 0.03 eV for O (2%; 8 molecules; 0.05 eV in the final-state part alone) and 0.18 eV for Si (7%; 6 molecules; 0.11 eV in the final-state part alone). In tests on a few insulators and semiconductors, a line moved by 0.03 eV on average and 0.16 at most with the holes twice as far apart, at the same coverage (21 holes, in PBEsol); by 0.03 eV on average and 0.10 at most with a thicker slab (9 holes, in PBEsol); by 0.01 eV on average and 0.08 at most with a finer k-mesh (15 holes, in PBEsol); by 0.03 eV on average and 0.13 at most with a cutoff of 600 eV and exact projectors (9 holes, in r²SCAN). No shift of a surface species from a free molecule was checked against measurements, and such a one also has the error of the face's vacuum level. The lines are for this coverage, and include the field of the species in the other cells. In three PBEsol tests outside metals, a quarter of the coverage moved a line by 0.14 to 0.37 eV, or 14 to 27% of the species' change to the vacuum level. A line also depends on its structure: bonds 0.02 Å shorter moved one molecule's Hf 4f by 0.22 eV.", "substrate": {"about": "Its own lines are of a hole on one atom near the clean slab's middle, which is only 5 Å under its outermost atoms, moved by their initial-state shifts to the mean of that element's atoms there.", "binding_energy_eV": {"Si 2p3/2": {"r²SCAN": 103.62, "HSE06": 103.79, "PBEsol": 103.75}}, "electronic_permittivity_in_the_slab's_middle_in_r²SCAN": 11.1, "change_of_the_vacuum_level_from_the_clean_face's_in_r²SCAN_eV": 0.43}, "lines": [{"line": "Mo 3d5/2", "atom": "Mo1", "which_is": "Mo in ClMoO2, bonded to 2 O and Cl, and to O of the surface", "atoms_like_it_with_itself": 1, "bond_lengths_ang": {"O": [1.69, 1.71], "Cl": [2.25], "surface O": [1.82]}, "height_over_the_clean_face's_outermost_heavy_atom_ang": 1.6, "doubt": "Its energy was slow to settle, probably as electrons drifted into a level that the hole pulls down. So every functional's value may include some or all of that transfer, and a measured line may be split, or lie higher. The functionals differ by over 1 eV, which is far more than usual.", "binding_energy_eV": {"r²SCAN": 236.01, "HSE06": 236.91, "PBEsol": 235.53}, "shifts": [{"from": "free MoO2Cl2's Mo bonded to 2 O and 2 Cl", "eV": {"r²SCAN": -3.6, "HSE06": -3.36, "PBEsol": -3.61}, "initial-state_part_in_r²SCAN_eV": -0.47, "final-state_part_in_r²SCAN_eV": -3.13}], "in_r²SCAN": {"bader_charge_without_and_with_the_hole_e": [2.56, 2.19], "species'_gain_of_bader_electrons_with_the_hole": 0.82, "correction_for_the_hole's_images_already_included_eV": 2.56}}, {"line": "Cl 2p3/2", "atom": "Cl2", "which_is": "Cl in ClMoO2, bonded to Mo", "atoms_like_it_with_itself": 1, "bond_lengths_ang": {"Mo": [2.25]}, "height_over_the_clean_face's_outermost_heavy_atom_ang": 3.2, "doubt": "Its energy was slow to settle, probably as electrons drifted into a level that the hole pulls down. So every functional's value may include some or all of that transfer, and a measured line may be split, or lie higher. ", "binding_energy_eV": {"r²SCAN": 204.08, "HSE06": 204.29, "PBEsol": 204.08}, "shifts": [{"from": "free MoO2Cl2's Cl bonded to Mo", "eV": {"r²SCAN": -2.46, "HSE06": -2.3, "PBEsol": -2.48}, "initial-state_part_in_r²SCAN_eV": -0.65, "final-state_part_in_r²SCAN_eV": -1.81}], "in_r²SCAN": {"bader_charge_without_and_with_the_hole_e": [-0.48, 0.13], "species'_gain_of_bader_electrons_with_the_hole": 0.45, "correction_for_the_hole's_images_already_included_eV": 3.08}}, {"line": "O 1s", "atom": "O3", "which_is": "O in ClMoO2, bonded to Mo", "atoms_like_it_with_itself": 2, "bond_lengths_ang": {"Mo": [1.69]}, "hydrogen_bonds": ["accepted from O, 1.90 Å from the H"], "height_over_the_clean_face's_outermost_heavy_atom_ang": 1.8, "doubt": "Its energy was slow to settle, probably as electrons drifted into a level that the hole pulls down. So every functional's value may include some or all of that transfer, and a measured line may be split, or lie higher. ", "binding_energy_eV": {"r²SCAN": 535.39, "HSE06": 535.59, "PBEsol": 535.47}, "shifts": [{"from": "free MoO2Cl2's O bonded to Mo", "eV": {"r²SCAN": -3.01, "HSE06": -2.85, "PBEsol": -2.99}, "initial-state_part_in_r²SCAN_eV": -0.77, "final-state_part_in_r²SCAN_eV": -2.24}], "in_r²SCAN": {"bader_charge_without_and_with_the_hole_e": [-0.83, -0.57], "species'_gain_of_bader_electrons_with_the_hole": 0.54, "correction_for_the_hole's_images_already_included_eV": 2.78}}, {"line": "O 1s", "atom": "O4", "which_is": "surface O bonded to Si, and to Mo of the species", "atoms_like_it_with_itself": 1, "bond_lengths_ang": {"Si": [1.7], "species Mo": [1.82]}, "height_over_the_clean_face's_outermost_heavy_atom_ang": -0.1, "rerun": "So r²SCAN and HSE06 were run again from r²SCAN's own ground state, which stops sooner, with less of that transfer, and those are the values here. Where a transfer is real, the first value may be the better one. PBEsol's correction for the images takes the new dipole too. At first r²SCAN gave 536.27 eV.", "doubt": "Its energy was slow to settle, probably as electrons drifted into a level that the hole pulls down. So every functional's value may include some or all of that transfer, and a measured line may be split, or lie higher. ", "binding_energy_eV": {"r²SCAN": 536.47, "HSE06": 536.52, "PBEsol": 536.45}, "in_r²SCAN": {"bader_charge_without_and_with_the_hole_e": [-1.28, -0.8], "correction_for_the_hole's_images_already_included_eV": 2.82}}], "agreement_of_the_functionals": {"shifts_whose_sign_they_agree_on": 3, "shifts_whose_sign_they_disagree_on": 0, "their_mean_span": "0.20 eV, or 6% of the shifts' mean size"}, "clean_face's_top_atoms'_binding_energies_in_r²SCAN_eV": ["O bonded to H and Si, 0.0 Å deep: 536.43"], "structure": {"about": "In Å, with z along the outward normal. The atoms with lines are numbered, and the rest of the species and the slab's nearest atoms follow.", "cell_ang": [[11.531, 0.0, 0.0], [-5.766, 9.986, 0.0], [0.0, 0.0, 24.0]], "atoms": ["Mo1 0.00 0.00 0.00", "Cl2 1.55 0.38 1.59", "O3 -0.76 -1.50 0.24", "O4 0.74 0.01 -1.66", "O -1.20 1.21 0.04", "Si 0.67 -0.01 -3.35", "H -1.29 2.79 -0.97", "H -1.20 -2.89 -0.97", "H -3.08 0.51 -1.01", "O -1.46 3.53 -1.57", "O -1.30 -3.64 -1.58", "O -3.21 -0.26 -1.58", "Si 2.60 1.11 -4.04", "Si 0.64 -2.26 -3.99", "Si -1.30 1.13 -3.98"]}, "run_times": ["the ground state of a slab in VASP, in PBEsol and then r²SCAN, with its answer to a field (84 atoms): 577 s on 16 vCPUs (AMD EPYC).", "the ground state of a slab in VASP, in PBEsol and then r²SCAN and then HSE06 (84 atoms): 705 s on 16 vCPUs (AMD EPYC).", "a core hole of a slab in VASP, in PBEsol and then r²SCAN, 4 runs (84 atoms): 413 to 691 s each on 16 vCPUs (AMD EPYC, Intel Xeon).", "a core hole of a slab in VASP, in PBEsol and then r²SCAN and then HSE06, 4 runs (84 atoms): 407 to 632 s each on 16 vCPUs (AMD EPYC, Intel Xeon).", "a core hole of a slab in VASP, in r²SCAN (84 atoms): 682 s on 16 vCPUs (AMD EPYC).", "a core hole of a slab in VASP, in r²SCAN and then HSE06 (84 atoms): 600 s on 16 vCPUs (Intel Xeon)."]}